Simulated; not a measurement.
{"formula": "YRh2Ir", "space_group": "R-3m", "property": "optical response and colour of a metal", "method": {"name": "r²SCAN", "program": "dft", "known_error": "In our tests on 21 metals, its reflectance near 633 nm missed the measured one by 4 percentage points in the median, but by 19 to 28 in copper, TiN and AuAl₂, and in an earlier test by 38 in VN."}, "notes": ["The spectrum is that of independent particles, without local fields or spin–orbit coupling. The free electrons' damping isn't calculated, but taken as 0.1 eV. The transitions between bands are smeared by 0.1 eV, and their lifetimes, which would smooth peaks and dips, are left out.", "A reflectance is a flat surface's at normal incidence, and the colour is that of its mirror reflection in daylight. They and ε are means over polarisations. The film is free-standing and has that mean ε, and the sunlight is AM1.5G. The sphere is far smaller than the wavelength, and a value for a range is a mean over photon energy.", "The lowest plasmon is taken as the first energy at which ε₁ rises through zero with an ε₂ under 2, or under 5 if that zero is sharp. The strongest peak of energy loss can lie far higher. Over 8 eV ε₁ often grazes zero, so the plasmon can be many eV wide, and another zero could have counted. Its energy hasn't been tested against measurement."], "structure": {"cell": {"a": 5.236, "c": 26.167}, "sites": [["Y", "3a", 0, 0, 0], ["Y", "6c", 0, 0, 0.1387], ["Rh", "18h", 0.1655, 0.8345, 0.4152], ["Ir", "3b", 0, 0, 0.5], ["Ir", "6c", 0, 0, 0.3325]], "relaxed_in": "r²SCAN", "starting_structure": "a calculated one from the Alexandria database"}, "values": {"unscreened_plasma_energy_of_free_electrons_eV": 3.44, "least_unscreened_plasma_energy_over_polarisations_eV": 3.3, "polarisation_of_plasmon_and_onset": "none, as they are those of the mean ε", "lowest_plasmon_eV": 9.92, "interband_onset_eV": null, "reflectance_percent": {"450 nm": 60, "550 nm": 60, "633 nm": 66, "650 nm": 68}, "permittivity_at_633_nm": {"ε1": -11, "ε2": 26}, "interband_ε2": {"0.5 eV": 103, "0.75 eV": 77, "1 eV": 56, "1.25 eV": 49, "1.5 eV": 47, "2 eV": 25, "3 eV": 18, "5 eV": 7.7}, "plasmonic_quality_−ε1/ε2_at_633_nm": 0.43, "colour_CIELAB": {"L*": 83, "a*": 3, "b*": 2, "C*": 3}, "sunlight_absorbed_by_an_opaque_piece_percent": 33, "daylight_through_a_10_nm_film_percent": 18, "width_of_hyperbolic_range_eV": 0.0, "absorption_of_a_small_sphere_in_water_um2_per_um3": {"400 to 700 nm": 12, "700 to 1350 nm": 3.0}, "mean_interband_ε2_from_800_to_2500_nm": 64}, "ground_state": {"method": "r²SCAN", "program": "dft", "energy_above_hull_meV_per_atom": 54, "magnetic_order": "none"}, "notes_on_the_results": {"notes": ["The free electrons' plasma energy is 3.44 eV (3.5 across c and 3.3 along c). With the transitions between bands, the lowest plasmon lies at 9.92 eV, where the mean ε₁ rises through zero and ε₂, with the free electrons' part, is 1.6.", "The mean ε₂ of the transitions between bands is already over 1 at 0.3 eV, the lowest energy that is looked at, so no onset is given. A clear window, in which it stays under 1 just above the plasmon, is looked for only where the plasmon lies under 5 eV.", "At 633 nm, depending on the polarisation, it reflects 65% across c and 70% along c, a contrast of 5 points.", "The absorption of a small sphere of it in water has no strong, clear peak between 0.5 and 5 eV, but rises to 70 μm² per μm³ by 5 eV. The sphere's plasmon needs ε₁ near −3.5 and a small ε₂."]}, "run_times": {"this_property": ["r²SCAN single point with independent-particle optics (12 atoms, 338 k-points, 169-point k-mesh for the optics, 217 bands, k·p interpolation between the k-points): 84 s on 4 vCPUs (Intel Xeon)."]}}